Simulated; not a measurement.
{"formula": "ScTa2Al4", "space_group": "I4/mmm", "property": "core-level shift in X-ray photoemission", "of": {"line": "Al 2p", "reference": "aluminium, in space group 225"}, "method": {"name": "r²SCAN without spin–orbit coupling, with a core electron lifted to the Fermi level on one atom in a supercell of 28 atoms, and the valence electrons relaxed (ΔSCF). Our own script subtracts the reference crystal's result", "program": "VASP 6.6.1", "known_error": "In our tests on 43 lines of metals it missed the measured shifts by 0.3 eV on average, and Pd's and Pt's in intermetallics were about 0.6 too high."}, "notes": ["A positive shift is a higher binding energy than the reference's. The initial-state part is from the level's depth in the ground state, and the screening part is positive where the hole is screened less well than in the reference. Satellites, vibrations and surfaces are left out.", "The level's depth is from the crystal's own cell, and the screening part from two runs of the supercell with the same settings, with the hole and without. There the hole's atom is a species of its own, and the others may have softer PAW files.", "The reference was calculated at its measured structure."], "structure": {"cell": {"a": 6.749, "c": 5.422}, "sites": [["Sc", "2a", 0, 0, 0], ["Ta", "4d", 0, 0.5, 0.25], ["Al", "8h", 0.3033, 0.3033, 0]], "relaxed_in": "r²SCAN", "starting_structure": "a calculated one from the Alexandria database"}, "values": {"binding_energy_from_the_fermi_level_eV": 71.81, "binding_energy_shift_eV": -0.89, "initial_state_part_eV": -1.17, "screening_part_eV": 0.28, "counted_from": "the Fermi level", "reference_counted_from": "the Fermi level"}, "ground_state": {"method": "r²SCAN", "program": "our DFT code", "energy_above_hull_meV_per_atom": 25, "magnetic_order": "none"}, "run_times": {"this_property": ["VASP, r²SCAN ground state with its core levels, 2 runs: 12 s (1 atom, 23×23×23 k-mesh) and 79 s (7 atoms, 9×9×9 k-mesh) on 16 vCPUs (AMD EPYC).", "VASP, r²SCAN ΔSCF core-level binding energy from a ground state and a core-hole run, 2 runs: 77 s (27 atoms, 4×4×4 k-mesh) and 5.6 min (28 atoms, 75 k-points) on 16 vCPUs (AMD EPYC).", "Together these used 2.2 vCPU-hours.", "Its runs, timed or not, include those on its reference."]}}